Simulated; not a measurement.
{"formula": "YAu", "space_group": "Cmcm", "property": "phonon-limited electrical resistivity", "method": {"name": "Harmonic phonons and their coupling to the electrons by linear response in PBEsol, with spin–orbit coupling, and then the Boltzmann equation, whose result our own script scales to the converged plasma energy", "program": "dft", "known_error": "In our tests on 16 heavy metals it gave 0.6 to 1.3 times the measured resistivities, and typically 0.85 times."}, "notes": ["The mesh of phonons stands for a supercell 11 Å wide. The electrons' smearing of 0.4 eV, with which the phonons were calculated, can hide a weak charge-density wave. For the sums over the Fermi surface, the phonons and their coupling were interpolated onto a much denser mesh.", "The resistivity that is given without an axis is the inverse of the conductivity's mean over directions, the mean free path is a mean too, and the plasma energy a root mean square.", "In our tests on 19 superconductors, which were without spin–orbit coupling, λ in PBEsol missed the value inferred from experiment by a factor of 1.4 on average.", "It's in PBEsol since the DFT code's linear response in r²SCAN doesn't take spin–orbit coupling."], "caution": "Some of these results are doubtful; see the notes after them.", "structure": {"cell": {"a": 3.742, "b": 10.964, "c": 4.638}, "sites": [["Y", "4c", 0, 0.1383, 0.25], ["Au", "4c", 0, 0.4125, 0.25]], "relaxed_in": "r²SCAN", "starting_structure": "a calculated one from the Materials Project"}, "values": {"resistivity_300K_microohm_cm": 32, "resistivity_by_axis_300K_microohm_cm": {"a": 26, "b": 41, "c": 32}, "resistivity_rise_300K_percent_per_K": 0.35, "resistivity_77K_microohm_cm": 6.3, "resistivity_of_8nm_wire_along_best_of_three_axes_300K_microohm_cm": 35, "current_weighted_mean_free_path_300K_nm": 6.2, "drude_lifetime_300K_fs": 12, "electronic_thermal_conductivity_by_wiedemann_franz_300K_W_per_m_K": 23, "plasma_energy_eV": 3.5, "plasma_energy_by_axis_eV": {"a": 3.9, "b": 3.2, "c": 3.4}, "root_mean_square_fermi_speed_1e6_m_per_s": 0.4, "states_of_both_spins_at_fermi_level_per_eV_per_atom": 0.67, "electron_phonon_coupling_lambda": 0.34, "transport_electron_phonon_coupling": 0.33, "phonon_energy_below_which_half_of_the_transport_coupling_lies_meV": 11, "phonon_energy_below_which_half_of_the_resistivity_at_77K_lies_meV": 9.5}, "ground_state": {"method": "r²SCAN", "program": "dft", "energy_above_hull_meV_per_atom": 0, "magnetic_order": "none"}, "notes_on_the_results": {"notes": ["The values aren't for the structure given, but for the one to which it relaxes again in PBEsol without spin–orbit coupling, where its volume is 3.1% smaller.", "In μΩ cm, the resistivity is 1207 times the transport coupling, λ_tr, over the square of the plasma energy in eV, times 0.98 for how fully 300 K excites the phonons, and times 1.00 for the rest: the current favours the states that scatter least, and the bands change within kT of the Fermi level. The rise with temperature and the value at 77 K are by Ziman's formula, which at 77 K lay 10 to 80% above the full Boltzmann equation in our tests.", "The wire is a square one along a, the best of three directions at right angles, whose walls scatter every electron diffusely. Wires in other directions may differ: in our two tests on cubic metals, they gave up to 7% more in NiAl, and about twice as much in ReO₃.", "The mean free path isn't scaled to the converged plasma energy, and its convergence with the mesh for the Fermi surface wasn't checked. With an eighth of the points on the mesh for the Fermi surface, the resistivity comes out 3% lower, and changes by up to 4% along single directions, and the wire's differs by 2%. The full mesh's density of states is within 3% of the converged one. The phonons' own mesh wasn't refined. The phonons were calculated directly at none of the wavevectors that would double the primitive cell, so an instability there could be missed."]}, "run_times": {"this_property": ["PBEsol single point (4 atoms, 120 k-points): 5 s on 4 vCPUs (AMD EPYC).", "PBEsol relaxation (4 atoms, 420 k-points, 5 steps): 9 s on 4 vCPUs (AMD EPYC).", "PBEsol relaxation (4 atoms, 2,160 k-points, 7 steps): 12 s on 16 vCPUs (AMD EPYC).", "PBEsol+SOC DFPT electron–phonon coupling with its ground state, Boltzmann resistivity and Eliashberg equations (4 atoms, 9×9×9 k-mesh, 3×3×3 q-mesh, 22×22×22 fine k- and q-mesh): 45 min on 60 vCPUs (AMD EPYC).", "Together these used 45 vCPU-hours."]}}